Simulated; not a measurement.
{"formula": "BP", "space_group": "P6_3mc", "property": "point defect", "of": {"defect": "O on P's site"}, "method": {"name": "DD-RSH-CAM supercell at one k-point, with the atoms held where r²SCAN left them after a search in PBEsol, and corrected for its size", "program": "VASP 6.6.1, with our DFT code for the band gap and the permittivities, our DFT code for the step to the valence-band top, and pydefect 0.10.1 for the correction", "known_error": "Seventeen donors' levels were 0.19 eV from measured ones on average, but the six deeper than 0.1 eV were 0.4 off and the worst 1.7. Any check of this hybrid's levels against measurement, here or in the notes, used r²SCAN's step from the supercell's highest filled level to the valence-band top. None was repeated with the hybrid's own step, which is used here. That step is calculated in our DFT code, and is taken to be the same in VASP."}, "notes": ["Charges from +1 to −1 were calculated, in a supercell of 72 atoms whose images lie 9.6 Å apart. There, at one mean-value k-point, away from Γ, VASP relaxed nine defect structures with PBEsol, and then, with r²SCAN, the best at each charge that the defect held. A relaxation stops, often at its first step in the second functional, once it is predicted to gain under 4 meV more in the first or 8 meV in the second, and that gain is counted. One that runs out of steps may have up to 50 meV left. The size correction (after Kumagai and Oba) uses a static permittivity of 8.6 to 9.1 by axis.", "Only the nearest neighbours are listed, so longer bonds may be left out.", "The remaining notes are on the crystal's structure and ground state.", "A real form can lie above another if it is made at high pressure or temperature. DFT can also misrank two forms, as r²SCAN puts rutile above anatase, and hcp Co above bcc.", "The gap in r²SCAN is typically 20 to 30% too narrow, by our tests."], "values": {"host_band_gap_eV": 1.75, "stable_charges": [0, -1], "transition_levels": [{"charges": "0/-1", "above_valence_band_eV": 1.55, "below_conduction_band_eV": 0.19}]}, "structure": {"cell": {"a": 3.191, "c": 5.295}, "sites": [["B", "2b", "1/3", "2/3", 0], ["P", "2b", "1/3", "2/3", 0.3742]], "relaxed_in": "r²SCAN", "starting_structure": "a calculated one from the Materials Project"}, "ground_state": {"method": "r²SCAN", "program": "our DFT code", "energy_above_hull_meV_per_atom": 14, "magnetic_order": "none"}, "notes_on_the_results": {"notes": ["VASP then ran DD-RSH-CAM on three of the defect's structures and on the perfect cell, with the atoms held. Those are the states that were stable in r²SCAN or might become so, and the hybrid hasn't tested any other charge. The valence-band top is the perfect cell's highest level, moved by DD-RSH-CAM's own step from its k-point to the true top, and the gap of 1.7 eV is DD-RSH-CAM's by our DFT code. The step from the perfect cell's highest filled level to the valence-band top is 0.57 eV, by two DD-RSH-CAM runs in our DFT code on r²SCAN's structures: the perfect supercell at its one k-point, and the crystal's own cell on a k-mesh. Having only one k-point shifts that level, usually downwards through the exact exchange, and counting the step from it cancels that error. DD-RSH-CAM's share of exact exchange falls from 100% at short range to 12% at long range, which is the inverse of the crystal's electronic permittivity, and is half way between at 0.3 Å.", "As the Fermi level rises through the gap, the defect's charge goes from 0 to −1. (0/−1) lies 1.55 eV above the valence-band top and 0.19 eV below the conduction-band bottom. No positive state was found to be stable in the gap (though the crossing (+1/0) lies only 0.08 eV inside the valence band).", "Counting from the valence-band top, the study from r²SCAN's energies, in HSE06's gap of 1.7 eV, has (+1/0) at 0.02 eV; (0/−1) at 1.62 eV. That puts (+1/0) 1.69 eV and (0/−1) 0.09 eV below HSE06's conduction-band bottom.", "At a charge of 0, with one unpaired electron and 54% of the atoms' spin on one B, it has 3 B at 1.64 Å, where P had 4 B at 1.96 Å (of which 1 B is now 2.66 Å away), and lies 0.4 Å off the site. At a charge of −1, it has 3 B at 1.60 to 1.66 Å, where P had 4 B at 1.96 Å (of which 1 B is now 2.70 Å away), and lies 0.5 Å off the site.", "The remaining notes are on the crystal's structure and ground state.", "The crystal lies 14 meV per atom above another structure of this formula, a measured one (COD 9008835) in space group F-43m."]}, "run_times": {"this_property": ["Our DFT code, r²SCAN DFPT permittivity and Born charges with their ground state (4 atoms, 405 k-points, further k-points of its own for the field's response): 6 s on 4 vCPUs (AMD EPYC 9R45).", "Our DFT code, RPA@r²SCAN dielectric matrix at one q-point with its ground state (4 atoms, 18 k-points, 419 empty bands, 150 eV screening cutoff): 3 s on 4 vCPUs (AMD EPYC).", "Our DFT code, DD-RSH-CAM single point (4 atoms, 405 k-points): 9 s on 16 vCPUs (AMD EPYC 7R43).", "Our DFT code, DD-RSH-CAM's screened stand-in single point with band energies (4 atoms, 405 k-points, bands at 1 k-point): 6 s on 16 vCPUs (AMD EPYC).", "Our DFT code, r²SCAN single point (4 atoms, 245 k-points): 3 s on 4 vCPUs (Intel Xeon 6975P-C).", "Our DFT code, HSE06 single point with band energies (4 atoms, 405 k-points, bands at 1 k-point): 20 s on 16 vCPUs (Intel Xeon).", "Our DFT code, r²SCAN single point with band energies (4 atoms, 486 k-points, bands at 4 k-points): 3 s on 4 vCPUs (Intel Xeon 6975P-C).", "Our DFT code, r²SCAN DFPT Γ-point phonons, permittivity and Born charges with their ground state (4 atoms, 405 k-points, further k-points of its own for the field's response): 23 s on 4 vCPUs (Intel Xeon).", "pydefect, finite-size charge corrections, 10 runs: 2 s each on 4 vCPUs (AMD EPYC), summing to 20 s.", "Our DFT code, DD-RSH-CAM single point of the perfect supercell for the step to the valence-band top (72 atoms, 1 k-point): 20 s on 16 vCPUs (Intel Xeon).", "Our DFT code, DD-RSH-CAM single point with band edges for the step to the valence-band top (4 atoms, 405 k-points): 17 s on 16 vCPUs (Intel Xeon).", "Its runs, timed or not, include those on the perfect crystal, and the semilocal search for the defect's structures."]}}